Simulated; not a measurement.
{"material": "monolayer MoSe₂ on PtTe₂", "family": "contacts to monolayer semiconductors", "design": {"channel": "MoSe2", "contact": "PtTe2", "face": null}, "system": "monolayer MoSe₂ on PtTe₂", "channel": "MoSe₂", "contact": "PtTe₂", "contact_structure": "1T", "contact_face": "(0001)", "method": "One unstrained sheet on a slab of the contact, relaxed in r²SCAN+rVV10 by our DFT code, with 0.1 eV of Gaussian smearing, from a structure that the learned potential PET-MAD had chosen and relaxed. The free sheet's HSE06 band edges, with spin–orbit shifts from r²SCAN in VASP, are placed by the electrostatic potential at the sheet's innermost atoms. The values are the cells' weighted mean.", "check_against_measurements": {"summary": "Against published spectra of 18 monolayers on clean conductors (such as those of Bruix et al.), hole barriers were 0.20 eV off (root mean square, and 0.64 at worst), and the change from one channel to another 0.13 eV off, while three monolayer transistors' electron barriers (Xing et al. and Liu et al.) were 0.16 to 0.63 eV under the calculated ones. The change from one contact to another is much less sure: in those spectra it was 0.23 eV off, no better than predicting no change (0.20), and in devices, mostly of thicker flakes that were calculated as one sheet, it was 0.34 eV off against 0.42, a gain that rests on one laboratory's series, with only 5 of 14 large calculated changes measured at half their size or more. One more measured contact gave no result, as its relaxation didn't settle. A later comparison, with one spectrum each of MoSSe, WSSe, PtTe₂, phosphorene, arsenene and PbI₂ (such as that of Sakano et al.), was worse: their hole barriers were 0.38 eV off (0.73 for phosphorene), and a change of channel 0.41 eV, against 0.73 for predicting none. Beyond those, only the dichalcogenides of Mo and W, PtSe₂, InSe and GaSe were compared. The other properties, the metallic compounds and most of the other contacts weren't.", "properties": {"electron barrier": {"bar": "missed, with an error of 0.23 eV in a change of contact in spectra, against 0.20 for predicting no change, though it met the bar in devices and, over all the spectra, for a change of channel", "least_change_taken_as_resolved": "0.45 eV"}, "hole barrier": {"bar": "missed, with an error of 0.23 eV in a change of contact in spectra, against 0.20 for predicting no change, though it met the bar in devices and, over all the spectra, for a change of channel", "least_change_taken_as_resolved": "0.45 eV"}}, "failed": {"a barrier's change between two contacts, against spectra": "an error in a change of 0.23 eV, against a bar of 0.40 and 0.20 for predicting no change, though it beat that against devices"}}, "limits": "This is an ideal, clean and static contact to an undoped sheet, unlike a metal that is evaporated straight onto one. The free sheet's edges are moved rigidly, which leaves out the contact's screening of the gap and the mixing of their states. Barriers read from transistors can be far lower. Only pure Fe, Co and Ni have spin, and no charge density wave is looked for, though a contact's free top layer can relax into one. The sheet can shift one thin slab's work function by up to about 0.3 eV.", "definitions": "The electron barrier is the sheet's conduction edge less the Fermi level, and the hole barrier the Fermi level less its valence edge. The spacing is between the two facing planes of atoms. The work of separation parts the two without letting either relax.", "free_sheet": {"structure": "2H", "lattice_A": [3.304, 3.304], "ionisation_energy_eV": 5.622, "electron_affinity_eV": 3.817}, "values": {"electron_barrier_eV": 0.628, "hole_barrier_eV": 1.177, "work_function_of_slab_underside_eV": 4.419, "vacuum_level_change_on_adding_sheet_eV": 0.032, "rigid_work_of_separation_J_per_m2": 0.289, "spacing_between_outer_planes_A": 3.508}, "cells": [{"contact_thickness": "2 layers", "contact_strains": [0.0354, -0.032], "area_A2": 198.49, "weight": 1, "values": {"electron_barrier_eV": 0.628, "hole_barrier_eV": 1.177, "work_function_of_slab_underside_eV": 4.419, "vacuum_level_change_on_adding_sheet_eV": 0.032, "rigid_work_of_separation_J_per_m2": 0.289, "spacing_between_outer_planes_A": 3.508}, "largest_force_eV_per_A": 0.016, "structure_from_learned_potential": {"cell_A": [[-11.563, 8.583, 0.0], [-11.563, -8.583, 0.0], [0.0, 0.0, 29.251]], "symbols": ["Mo", "Se", "Se", "Mo", "Se", "Se", "Mo", "Se", "Se", "Mo", "Se", "Se", "Mo", "Se", "Se", "Mo", "Se", "Se", "Mo", "Se", "Se", "Mo", "Se", "Se", "Mo", "Se", "Se", "Mo", "Se", "Se", "Mo", "Se", "Se", "Mo", "Se", "Se", "Mo", "Se", "Se", "Mo", "Se", "Se", "Mo", "Se", "Se", "Mo", "Se", "Se", "Mo", "Se", "Se", "Mo", "Se", "Se", "Mo", "Se", "Se", "Mo", "Se", "Se", "Mo", "Se", "Se", "Te", "Te", "Te", "Te", "Te", "Te", "Te", "Te", "Te", "Te", "Te", "Te", "Te", "Te", "Pt", "Pt", "Pt", "Pt", "Pt", "Pt", "Pt", "Pt", "Pt", "Pt", "Pt", "Pt", "Pt", "Pt", "Te", "Te", "Te", "Te", "Te", "Te", "Te", "Te", "Te", "Te", "Te", "Te", "Te", "Te", "Te", "Te", "Te", "Te", "Te", "Te", "Te", "Te", "Te", "Te", "Te", "Te", "Te", "Te", "Pt", "Pt", "Pt", "Pt", "Pt", "Pt", "Pt", "Pt", "Pt", "Pt", "Pt", "Pt", "Pt", "Pt", "Te", "Te", "Te", "Te", "Te", "Te", "Te", "Te", "Te", "Te", "Te", "Te", "Te", "Te"], "positions_A": [[-26.518, -3.916, 20.538], [-26.495, -2.014, 22.201], [-26.552, -2.001, 18.889], [-28.174, -1.056, 20.581], [-28.162, 0.864, 22.218], [-28.199, 0.833, 18.91], [-21.57, -6.789, 20.546], [-21.57, -4.86, 22.172], [-21.566, -4.905, 18.858], [-23.218, -3.922, 20.501], [-23.206, -2.011, 22.148], [-23.23, -2.016, 18.834], [-24.87, -1.057, 20.509], [-24.86, 0.848, 22.164], [-24.884, 0.852, 18.851], [-26.526, 1.802, 20.525], [-26.526, 3.718, 22.164], [-26.53, 3.697, 18.851], [-18.269, -6.784, 20.566], [-18.266, -4.85, 22.181], [-18.273, -4.909, 18.87], [-19.92, -3.925, 20.506], [-19.917, -2.005, 22.141], [-19.912, -2.026, 18.83], [-21.566, -1.06, 20.48], [-21.569, 0.836, 22.149], [-21.552, 0.862, 18.836], [-23.216, 1.8, 20.497], [-23.234, 3.694, 22.17], [-23.195, 3.719, 18.858], [-16.617, -3.922, 20.503], [-16.615, -2.009, 22.145], [-16.61, -2.02, 18.833], [-18.262, -1.058, 20.486], [-18.26, 0.835, 22.16], [-18.252, 0.87, 18.849], [-19.909, 1.803, 20.515], [-19.92, 3.686, 22.207], [-19.89, 3.735, 18.898], [-21.562, 4.657, 20.549], [-21.589, 6.556, 22.221], [-21.535, 6.569, 18.913], [-13.309, -3.925, 20.503], [-13.325, -2.023, 22.164], [-13.288, -2.016, 18.849], [-14.958, -1.062, 20.492], [-14.955, 0.836, 22.161], [-14.955, 0.86, 18.847], [-16.605, 1.805, 20.518], [-16.591, 3.693, 22.204], [-16.62, 3.739, 18.896], [-18.257, 4.665, 20.579], [-18.255, 6.565, 22.251], [-18.266, 6.578, 18.946], [-11.656, -1.068, 20.535], [-11.669, 0.843, 22.187], [-11.638, 0.832, 18.875], [-13.305, 1.799, 20.512], [-13.292, 3.704, 22.171], [-13.319, 3.712, 18.857], [-8.352, -1.065, 20.597], [-8.362, 0.861, 22.232], [-8.346, 0.818, 18.925], [-0.08, 0.238, 15.328], [-4.187, 0.855, 15.316], [-6.686, -2.214, 15.307], [-9.181, -5.282, 15.316], [-5.842, 4.542, 15.318], [-8.335, 1.486, 15.314], [-10.83, -1.584, 15.312], [-13.29, -4.656, 15.319], [-9.99, 5.156, 15.328], [-12.474, 2.086, 15.323], [-14.943, -0.984, 15.316], [-14.11, 5.75, 15.324], [-16.601, 2.678, 15.317], [-19.08, -0.376, 15.324], [-13.55, -6.956, 13.936], [-6.115, 2.242, 13.94], [-8.602, -0.82, 13.937], [-11.081, -3.888, 13.934], [-19.336, -2.667, 13.942], [-10.255, 2.858, 13.942], [-12.734, -0.207, 13.928], [-15.203, -3.276, 13.928], [-11.905, 6.529, 13.941], [-14.386, 3.463, 13.938], [-16.865, 0.395, 13.935], [-4.467, -1.442, 13.94], [-6.955, -4.509, 13.94], [-20.994, 1.008, 13.939], [-2.256, -0.667, 12.575], [-6.384, -0.052, 12.578], [-8.865, -3.115, 12.576], [-11.338, -6.182, 12.572], [-8.038, 3.624, 12.579], [-10.517, 0.568, 12.573], [-12.991, -2.5, 12.563], [-15.466, -5.572, 12.57], [-12.174, 4.238, 12.576], [-14.655, 1.174, 12.567], [-17.127, -1.897, 12.568], [-16.304, 4.85, 12.577], [-18.782, 1.781, 12.574], [-9.691, 7.298, 12.576], [0.0, 0.0, 9.759], [-4.13, 0.613, 9.759], [-6.607, -2.452, 9.759], [-9.085, -5.518, 9.759], [-5.781, 4.292, 9.759], [-8.259, 1.226, 9.759], [-10.737, -1.839, 9.759], [-13.215, -4.905, 9.759], [-9.911, 4.905, 9.759], [-12.389, 1.839, 9.759], [-14.866, -1.226, 9.759], [-14.041, 5.518, 9.759], [-16.518, 2.452, 9.759], [-18.996, -0.613, 9.759], [-13.49, -7.153, 8.388], [-6.057, 2.044, 8.388], [-8.534, -1.022, 8.388], [-11.012, -4.087, 8.388], [-19.271, -2.861, 8.388], [-10.186, 2.657, 8.388], [-12.664, -0.409, 8.388], [-15.142, -3.474, 8.388], [-11.838, 6.335, 8.388], [-14.316, 3.27, 8.388], [-16.794, 0.204, 8.388], [-4.405, -1.635, 8.388], [-6.883, -4.7, 8.388], [-20.923, 0.817, 8.388], [-2.202, -0.817, 7.0], [-6.332, -0.204, 7.0], [-8.81, -3.27, 7.0], [-11.288, -6.335, 7.0], [-7.984, 3.474, 7.0], [-10.462, 0.409, 7.0], [-12.939, -2.657, 7.0], [-15.417, -5.722, 7.0], [-12.113, 4.087, 7.0], [-14.591, 1.022, 7.0], [-17.069, -2.044, 7.0], [-16.243, 4.7, 7.0], [-18.721, 1.635, 7.0], [-9.636, 7.153, 7.0]]}, "structure_after_dft": {"cell_A": [[-11.563, 8.583, 0.0], [-11.563, -8.583, 0.0], [0.0, 0.0, 29.251]], "symbols": ["Mo", "Se", "Se", "Mo", "Se", "Se", "Mo", "Se", "Se", "Mo", "Se", "Se", "Mo", "Se", "Se", "Mo", "Se", "Se", "Mo", "Se", "Se", "Mo", "Se", "Se", "Mo", "Se", "Se", "Mo", "Se", "Se", "Mo", "Se", "Se", "Mo", "Se", "Se", "Mo", "Se", "Se", "Mo", "Se", "Se", "Mo", "Se", "Se", "Mo", "Se", "Se", "Mo", "Se", "Se", "Mo", "Se", "Se", "Mo", "Se", "Se", "Mo", "Se", "Se", "Mo", "Se", "Se", "Te", "Te", "Te", "Te", "Te", "Te", "Te", "Te", "Te", "Te", "Te", "Te", "Te", "Te", "Pt", "Pt", "Pt", "Pt", "Pt", "Pt", "Pt", "Pt", "Pt", "Pt", "Pt", "Pt", "Pt", "Pt", "Te", "Te", "Te", "Te", "Te", "Te", "Te", "Te", "Te", "Te", "Te", "Te", "Te", "Te", "Te", "Te", "Te", "Te", "Te", "Te", "Te", "Te", "Te", "Te", "Te", "Te", "Te", "Te", "Pt", "Pt", "Pt", "Pt", "Pt", "Pt", "Pt", "Pt", "Pt", "Pt", "Pt", "Pt", "Pt", "Pt", "Te", "Te", "Te", "Te", "Te", "Te", "Te", "Te", "Te", "Te", "Te", "Te", "Te", "Te"], "positions_A": [[-26.514, -3.91, 20.44], [-26.485, -2.009, 22.107], [-26.557, -1.994, 18.792], [-28.172, -1.052, 20.495], [-28.155, 0.874, 22.127], [-28.206, 0.833, 18.817], [-21.568, -6.789, 20.453], [-21.571, -4.856, 22.075], [-21.565, -4.908, 18.76], [-23.216, -3.92, 20.398], [-23.202, -2.006, 22.045], [-23.23, -2.014, 18.726], [-24.868, -1.053, 20.407], [-24.856, 0.854, 22.059], [-24.887, 0.854, 18.741], [-26.526, 1.806, 20.422], [-26.523, 3.725, 22.056], [-26.534, 3.697, 18.738], [-18.269, -6.781, 20.478], [-18.263, -4.84, 22.086], [-18.278, -4.914, 18.77], [-19.918, -3.922, 20.407], [-19.913, -1.998, 22.039], [-19.912, -2.027, 18.722], [-21.563, -1.056, 20.374], [-21.567, 0.838, 22.046], [-21.547, 0.864, 18.727], [-23.214, 1.802, 20.389], [-23.236, 3.694, 22.064], [-23.188, 3.72, 18.746], [-16.618, -3.92, 20.395], [-16.61, -2.003, 22.034], [-16.612, -2.018, 18.717], [-18.26, -1.055, 20.377], [-18.253, 0.836, 22.056], [-18.249, 0.876, 18.74], [-19.904, 1.805, 20.413], [-19.919, 3.684, 22.112], [-19.881, 3.741, 18.802], [-21.558, 4.657, 20.451], [-21.595, 6.553, 22.128], [-21.524, 6.569, 18.816], [-13.307, -3.924, 20.39], [-13.327, -2.023, 22.052], [-13.283, -2.014, 18.732], [-14.956, -1.058, 20.377], [-14.951, 0.835, 22.052], [-14.953, 0.868, 18.732], [-16.6, 1.81, 20.413], [-16.582, 3.692, 22.108], [-16.618, 3.75, 18.797], [-18.252, 4.669, 20.492], [-18.25, 6.567, 22.168], [-18.265, 6.583, 18.862], [-11.652, -1.068, 20.431], [-11.673, 0.842, 22.087], [-11.631, 0.833, 18.769], [-13.3, 1.801, 20.405], [-13.288, 3.705, 22.069], [-13.319, 3.718, 18.751], [-8.35, -1.065, 20.515], [-8.364, 0.865, 22.146], [-8.345, 0.814, 18.839], [-0.067, 0.21, 15.265], [-4.172, 0.828, 15.255], [-6.673, -2.245, 15.245], [-9.17, -5.312, 15.254], [-5.833, 4.514, 15.261], [-8.327, 1.46, 15.251], [-10.824, -1.613, 15.254], [-13.278, -4.686, 15.261], [-9.982, 5.129, 15.266], [-12.467, 2.061, 15.263], [-14.934, -1.013, 15.264], [-14.098, 5.723, 15.262], [-16.588, 2.648, 15.258], [-19.068, -0.407, 15.263], [-13.542, -6.979, 13.873], [-6.109, 2.221, 13.882], [-8.597, -0.843, 13.881], [-11.076, -3.911, 13.874], [-19.331, -2.69, 13.88], [-10.25, 2.836, 13.879], [-12.73, -0.231, 13.874], [-15.197, -3.299, 13.876], [-11.898, 6.507, 13.875], [-14.378, 3.439, 13.876], [-16.856, 0.369, 13.877], [-4.458, -1.464, 13.877], [-6.946, -4.535, 13.878], [-20.987, 0.984, 13.875], [-2.25, -0.683, 12.535], [-6.381, -0.066, 12.543], [-8.863, -3.131, 12.54], [-11.335, -6.199, 12.533], [-8.035, 3.609, 12.541], [-10.518, 0.551, 12.539], [-12.992, -2.517, 12.532], [-15.462, -5.586, 12.535], [-12.17, 4.222, 12.536], [-14.651, 1.154, 12.533], [-17.121, -1.915, 12.535], [-16.298, 4.832, 12.539], [-18.775, 1.762, 12.537], [-9.687, 7.282, 12.536], [0.0, 0.0, 9.949], [-4.13, 0.613, 9.949], [-6.607, -2.452, 9.949], [-9.085, -5.518, 9.949], [-5.781, 4.292, 9.949], [-8.259, 1.226, 9.949], [-10.737, -1.839, 9.949], [-13.215, -4.905, 9.949], [-9.911, 4.905, 9.949], [-12.389, 1.839, 9.949], [-14.866, -1.226, 9.949], [-14.041, 5.518, 9.949], [-16.518, 2.452, 9.949], [-18.996, -0.613, 9.949], [-13.49, -7.153, 8.606], [-6.057, 2.044, 8.606], [-8.534, -1.022, 8.606], [-11.012, -4.087, 8.606], [-19.271, -2.861, 8.606], [-10.186, 2.657, 8.606], [-12.664, -0.409, 8.606], [-15.142, -3.474, 8.606], [-11.838, 6.335, 8.606], [-14.316, 3.27, 8.606], [-16.794, 0.204, 8.606], [-4.405, -1.635, 8.606], [-6.883, -4.7, 8.606], [-20.923, 0.817, 8.606], [-2.202, -0.817, 7.219], [-6.332, -0.204, 7.219], [-8.81, -3.27, 7.219], [-11.288, -6.335, 7.219], [-7.984, 3.474, 7.219], [-10.462, 0.409, 7.219], [-12.939, -2.657, 7.219], [-15.417, -5.722, 7.219], [-12.113, 4.087, 7.219], [-14.591, 1.022, 7.219], [-17.069, -2.044, 7.219], [-16.243, 4.7, 7.219], [-18.721, 1.635, 7.219], [-9.636, 7.153, 7.219]]}}], "run_times": ["starting structure from the learned potential PET-MAD (147 atoms): 48 s on 16 vCPUs (Intel Xeon).", "r²SCAN+rVV10 relaxation in our DFT code (147 atoms): 2,408 s on 60 vCPUs (AMD EPYC).", "r²SCAN+rVV10 single point in our DFT code (147 atoms): 237 s on 60 vCPUs (AMD EPYC).", "r²SCAN+rVV10 single points on the whole and its two parts in our DFT code (147 atoms): 322 s on 60 vCPUs (AMD EPYC)."]}